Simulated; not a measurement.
{"formula": "KPF6", "space_group": "Fm-3m", "property": "band gap", "method": {"name": "HSE06, without phonons or spin–orbit coupling, but for the values that name the coupling", "program": "dft"}, "caution": "The crystal's structure or ground state is in some doubt; see the notes after the results.", "values": {"band_gap_eV": 9.52, "gap_type": "direct", "valence_top_at": "Γ", "conduction_bottom_at": "Γ", "least_direct_gap_eV": 9.52, "band_gap_with_spin_orbit_eV": 9.5}, "structure": {"cell": {"a": 8.5}, "sites": [["K", "4a", 0, 0, 0], ["P", "4b", 0.5, 0.5, 0.5], ["F", "24e", 0.3099, 0, 0]], "relaxed_in": "r²SCAN", "starting_structure": "a calculated one from the Alexandria database"}, "ground_state": {"method": "r²SCAN", "program": "dft", "energy_above_hull_meV_per_atom": 32, "band_gap_eV": 8.27, "magnetic_order": "none"}, "notes_on_the_results": {"notes": ["The gap with spin–orbit coupling is HSE06's, less the 0.02 eV that the coupling takes from the gap in r²SCAN on this structure.", "The remaining notes are on the crystal's structure and ground state.", "The crystal lies 32 meV per atom above another structure of this formula, one from the Materials Project in space group R-3."], "on_the_method": {"known_error": "In our tests on 19 halides to which it gave over 6 eV, HSE06 was 2 eV narrower than the measured gap on average."}}, "run_times": {"this_property": ["HSE06 single point with band energies (8 atoms, 3×3×3 k-mesh, bands at 3 k-points): 7 s on 16 vCPUs (Intel Xeon).", "r²SCAN+SOC single point with band energies (8 atoms, 4×4×4 k-mesh, with a search for the band edges over many further k-points): 5 s on 16 vCPUs (Intel Xeon).", "Together these used 3.2 vCPU-minutes.", "Of these, the runs added for a study of the band edges with spin–orbit coupling (methods run: r²SCAN+SOC) used 80 vCPU-seconds.", "A calculation may also rest on runs that weren't added for it."]}}